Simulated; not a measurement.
{"formula": "Y2MnFeCl2", "space_group": "P3m1", "property": "electric field gradients and quadrupole couplings", "method": {"name": "r²SCAN+rVV10", "program": "dft", "known_error": "In our tests on 74 crystals, none a known magnet or with a U, 83 quadrupole couplings lay typically 10% from the measured ones, but small ones can be far off, and in four salts with nearly degenerate d orbitals Fe's Mössbauer splittings were mostly 1.6 to 3 times too large."}, "notes": ["The gradients are for atoms at rest. Vzz is the tensor's principal value of largest size. A coupling is the size of eQVzz/h, for the isotope's tabulated quadrupole moment Q (Stone, IAEA, INDC(NDS)-0833, 2021). A site's number counts its element's sites in the structure's order.", "The gradients are those of the magnetic state, whose order, uneven filling of the orbitals or slight distortion can give a site a gradient or an asymmetry that the structure's symmetry forbids. Where it makes a site's atoms differ, the largest is given. An NQR line leaves out the hyperfine field of that order, which would split it.", "The remaining notes are on the crystal's structure and ground state.", "Without a U, r²SCAN+rVV10 can turn an insulating oxide or halide with moments into a metal.", "r²SCAN+rVV10 can give a metal moments that are too large, or that the real one lacks, and can choose the wrong order."], "caution": "Some of these results are doubtful; see the notes after them.", "values": {"sites": {"Y1": {"Vzz_1e21_V_per_m2": -3.26, "asymmetry": 0.0}, "Y2": {"Vzz_1e21_V_per_m2": -3.73, "asymmetry": 0.0}, "Mn": {"Vzz_1e21_V_per_m2": 0.81, "asymmetry": 0.0, "isotope": "55Mn", "quadrupole_coupling_size_MHz": 6.44, "highest_NQR_line_MHz": 1.93}, "Fe": {"Vzz_1e21_V_per_m2": -0.46, "asymmetry": 0.0}, "Cl1": {"Vzz_1e21_V_per_m2": -1.37, "asymmetry": 0.0, "Vzz_axis": "along c", "isotope": "35Cl", "quadrupole_coupling_size_MHz": 2.7, "highest_NQR_line_MHz": 1.35}, "Cl2": {"Vzz_1e21_V_per_m2": -1.45, "asymmetry": 0.0, "Vzz_axis": "along c", "isotope": "35Cl", "quadrupole_coupling_size_MHz": 2.86, "highest_NQR_line_MHz": 1.43}}}, "structure": {"cell": {"a": 3.829, "c": 10.565}, "sites": [["Y", "1a", 0, 0, 0], ["Y", "1a", 0, 0, 0.3995], ["Mn", "1b", "1/3", "2/3", 0.1899], ["Fe", "1c", "2/3", "1/3", 0.2148], ["Cl", "1b", "1/3", "2/3", 0.5609], ["Cl", "1c", "2/3", "1/3", 0.8394]], "relaxed_in": "r²SCAN+rVV10", "starting_structure": "a calculated one from the Open Quantum Materials Database"}, "ground_state": {"method": "r²SCAN+rVV10", "program": "dft", "energy_above_hull_meV_per_atom": 88, "magnetic_order": "ferrimagnetic", "kind_of_order_is_decided_in_this_method": false}, "notes_on_the_results": {"notes": ["By Löwdin's projections, Cl1's p orbital along the axis of Vzz holds 1.82 electrons, and the two across it 1.81 each on average; Cl2's p orbital along the axis of Vzz holds 1.83 electrons, and the two across it 1.81 each on average. These counts move charge from anions to cations, so they compare only between sites with like neighbours, and to about 0.03 electron. In our tests an imbalance of under 0.2 electron followed the gradient poorly.", "At Y1, Y2, Mn and Fe, a coarser mesh of k-points may change the gradient by up to a quarter, or by 0.04 × 10²¹ V/m² where it is small.", "The remaining notes are on the crystal's structure and ground state.", "The magnetic order is undecided, since the lowest states are too close to rank with confidence."]}, "run_times": {"this_property": ["r²SCAN+rVV10 single point with electric field gradients, 2 runs (6 atoms, spin-polarised): 43 s (3,087 k-points) and 1.9 min (1,734 k-points) on 16 vCPUs.", "r²SCAN+rVV10 single point (6 atoms, 882 k-points, spin-polarised): 60 s on 16 vCPUs (Intel Xeon).", "Together these used 57 vCPU-minutes."]}}